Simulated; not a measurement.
{"formula": "CdP2", "space_group": "P4_32_12", "property": "the electronic and static permittivities, Born charges and optical vibrations at Γ", "method": {"name": "the dielectric response, starting from the crystal as relaxed in HSEsol", "program": "our DFT code", "run_in": "HSEsol", "by_quantity": ["birefringence: HSEsol, of the electrons alone, at long wavelengths; in size", "refractive index: HSEsol, of the electrons alone, at long wavelengths"], "in_general": "Perturbation theory gives the electronic permittivity and, except in most magnets, the Born charges. Where it can't take the ground state's functional, another stands in. Harmonic vibrations give the ions' part. Against measurements, r²SCAN's electronic permittivity was typically 5% off (HSE06's 2%), at worst 31% high or 66% low, and the top frequency 3%. Across 120 crystals, r²SCAN's static permittivity was typically 4% off below 20, and 21% above. Our DFT code gives the electrons' response and force constants. A repeat uses VASP. Our own scripts take slopes where runs give only forces or Berry phases, impose symmetry and sum rules, find the modes, and apply Gonze and Lee's formulas.", "caveats": ["Our DFT code calculated the response to a field and the vibrations at Γ by perturbation theory in HSEsol, for the relaxed crystal. The force constants come from a coarser k-mesh than usual, and are corrected by the change that r²SCAN shows between the two. The field's k-mesh was a little too coarse. So the response is corrected by two thirds of the change that r²SCAN shows from that mesh to a converged one, since HSE06's electronic permittivity changed by about that share in our tests."]}, "values": {"electronic_permittivity": 8.34, "static_permittivity": 9.8, "refractive_index": 2.888, "birefringence": 0.096, "lowest_optical_vibration_at_Γ_in_cm⁻¹": 42, "highest_vibration_at_Γ_without_the_longitudinal_shift_in_cm⁻¹": 488, "highest_vibration_at_Γ_with_the_longitudinal_shift_in_cm⁻¹": 489}, "structure": {"cell": {"a": 5.266, "c": 19.669}, "sites": [["Cd", "8b", 0.1286, 0.3467, 0.2015], ["P", "8b", 0.019, 0.0222, 0.6258], ["P", "8b", 0.1912, 0.7121, 0.435]], "relaxed_in": "HSEsol", "starting_structure": "a calculated one from the Materials Project"}, "notes_on_the_results": {"notes": ["Our DFT code calculated the response to a field and the vibrations at Γ by perturbation theory in HSEsol, for the relaxed crystal. The force constants come from a coarser k-mesh than usual, and are corrected by the change that r²SCAN shows between the two. The field's k-mesh was a little too coarse. So the response is corrected by two thirds of the change that r²SCAN shows from that mesh to a converged one, since HSE06's electronic permittivity changed by about that share in our tests. Uncorrected, its mean is 8.16.", "Electronic permittivity ε∞, with the ions held: 8.53 in the plane of a and b and 7.97 along c, with a mean of 8.34. Well below the gap and above the vibrations, the mean gives a refractive index of 2.888, and the birefringence is 0.096, with the lower index for a field along c.", "Born charges in e, as means over directions: Cd +1.74 (principal values +1.36, +1.74 and +2.11), P1 −0.94 (principal values −1.32, −1.18 and −0.32), P2 −0.80 (principal values −1.33, −0.98 and −0.09).", "Static permittivity, with the ions free and the cell held: 9.95 in the plane of a and b and 9.51 along c, with a mean of 9.81. Of the 1.46 that the ions add to the mean, 0.47 comes from the vibration at 189 cm⁻¹ (kinetic energy 64% P and 36% Cd), 0.36 from that at 212 cm⁻¹ (64% P and 36% Cd) and 0.14 from that at 124 cm⁻¹ (81% P and 19% Cd). The polar vibrations' mean frequency, weighted by what each adds and taken over inverse squares, is 184 cm⁻¹. That leaves out those under 86 cm⁻¹, which together add only 0.06.", "Optical vibrations at Γ, without the longitudinal shift, run from 42 to 488 cm⁻¹, and number 69. The lowest one's kinetic energy is 70% Cd and 30% P, and the highest one's 100% P. With the field that a long polar wave brings, the highest frequency in any direction is 489 cm⁻¹."]}, "run_times": {"this_calculation": ["Our DFT code, HSEsol DFPT Γ-point phonons with their ground state (24 atoms, 16 k-points): 18 min on 32 vCPUs (AMD EPYC).", "Our DFT code, r²SCAN DFPT Γ-point phonons with their ground state, 2 runs (24 atoms): 2.7 min (16 k-points) and 7.6 min (32 k-points) on 16 vCPUs.", "Our DFT code, HSEsol single point (24 atoms, 16 k-points): 68 s on 16 vCPUs (AMD EPYC).", "Our DFT code, HSEsol DFPT permittivity and Born charges with their ground state (24 atoms, 16 k-points): 12 min on 32 vCPUs (Intel Xeon).", "Our DFT code, r²SCAN DFPT permittivity and Born charges with their ground state, 2 runs (24 atoms): 2.1 min (16 k-points) and 2.6 min (32 k-points, 400-point k-mesh for the field's response in a reduced basis) on 16 vCPUs.", "Together these used 20 vCPU-hours."]}}